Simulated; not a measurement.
{"formula": "LiErGe", "space_group": "P-62m", "property": "orbital make-up of the electronic states", "method": {"name": "r²SCAN, with Löwdin's projections of the states", "program": "our DFT code", "known_error": "In our tests on 61 crystals, our DFT code and VASP agreed within 0.05 eV on a centre and 1 point on a share nine times in ten, but another choice of orbitals often changes a share by 10 to 60% of itself, and typically moves a centre by 0.1 eV, or by 0.3 for an early metal's d and 0.7 for a metal's p."}, "notes": ["Our DFT code projects the states on free atoms' orbitals, made orthogonal by Löwdin's method, and our own script averages over energy, so counts and shares are approximate.", "A shell's centre is the mean energy of the middle 80% of its filled states, over all its element's atoms, and its marks are the means around their 10% and 90% points. Its count includes its share of the bonds, so a formally empty shell has one too.", "Energies are from the Fermi level, and states are counted down to −17 eV. A shell may have gaps between its marks, so its centre is a mean and needn't be a level. Weight in a distant band can pull a mark far out, and the centre too.", "Densities of states are of both spins, and are converged to about 5%, except beside narrow peaks and in dips. Those at the Fermi level are averaged over about 0.1 eV, so beside a steep edge they take in its tail.", "The rest of the states lies in shells that aren't named, such as most elements' outer s, or in no orbital, as between the atoms. Most metals' empty p shells aren't projected on, so their neighbours' counts and shares take in part of that weight.", "The d shell of Er is wide enough to take in part of the neighbours' states, so its weight in the filled states and at the Fermi level can be too high.", "The remaining notes are on the crystal's structure and ground state.", "Er is calculated as trivalent, with its 4f electrons held in the core, so their moment and levels are left out. Its PAW file is pslibrary's, regenerated with an added f projector that was set by agreement with VASP."], "caution": "The crystal's structure or ground state is in some doubt; see the notes after the results.", "structure": {"cell": {"a": 6.989, "c": 4.195}, "sites": [["Li", "3f", 0.2332, 0, 0], ["Er", "3g", 0.5763, 0, 0.5], ["Ge", "1b", 0, 0, 0.5], ["Ge", "2c", "1/3", "2/3", 0]], "relaxed_in": "r²SCAN", "starting_structure": "a calculated one from the Materials Project"}, "values": {"filled_shells": {"Er 5d": {"electrons_per_atom": 2.0, "centre_eV": -2.19, "lower_mark_eV": -6.9, "upper_mark_eV": -0.7}, "Ge 4s": {"electrons_per_atom": 1.4, "centre_eV": -8.16, "lower_mark_eV": -8.8, "upper_mark_eV": -6.7}, "Ge 4p": {"electrons_per_atom": 3.5, "centre_eV": -1.84, "lower_mark_eV": -3.4, "upper_mark_eV": -0.7}}, "states_at_the_fermi_level_per_eV_per_atom": 0.043, "mean_states_per_eV_per_atom_in_ranges_from_the_fermi_level": {"−1.5 to 0 eV": 0.52, "−0.3 to 0 eV": 0.078, "0 to 0.3 eV": 0.042, "0 to 1.5 eV": 0.36}, "shares_at_the_fermi_level_percent": {"Er 5d": 49, "Ge 4p": 45, "the rest": 5}, "states_at_the_fermi_level_per_eV_per_atom_of_its_element": {"Er 5d": 0.064, "Ge 4s": 0.001, "Ge 4p": 0.058}}, "ground_state": {"method": "r²SCAN", "program": "our DFT code", "energy_above_hull_meV_per_atom": 0, "magnetic_order_without_4f_moments": "none"}, "notes_on_the_results": {"notes": ["Within 1.5 eV of the Fermi level the density of states, per eV and atom and averaged over about 0.1 eV, is highest (1.02) at the lower end of that range. Within 1.5 eV of the Fermi level it is lowest (0.029) at +0.05 eV.", "The remaining notes are on the crystal's structure and ground state.", "Learned potentials relaxed some other structures of this formula and put them higher, and DFT didn't calculate them, so one may still be lower.", "The ground state's bands, in r²SCAN, touch or overlap only slightly, and that functional can close a real gap."]}, "run_times": {"this_property": ["Our DFT code, r²SCAN single point with density of states (9 atoms, 324 k-points, 1,936-point k-mesh for the density of states): 17 s on 16 vCPUs (AMD EPYC)."]}}